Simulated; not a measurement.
{"formula": "CsHgCdF6", "space_group": "C2/m", "property": "orbital make-up of the electronic states", "method": {"name": "r²SCAN, with Löwdin's projections of the states", "program": "our DFT code", "known_error": "In our tests on 61 crystals, our DFT code and VASP agreed within 0.05 eV on a centre and 1 point on a share nine times in ten, but another choice of orbitals often changes a share by 10 to 60% of itself, and typically moves a centre by 0.1 eV, or by 0.3 for an early metal's d and 0.7 for a metal's p."}, "notes": ["Our DFT code projects the states on free atoms' orbitals, made orthogonal by Löwdin's method, and our own script averages over energy, so counts and shares are approximate.", "A shell's centre is the mean energy of the middle 80% of its filled states, over all its element's atoms, and its marks are the means around their 10% and 90% points. Its count includes its share of the bonds, so a formally empty shell has one too.", "What a shell has below the lowest energy that is counted, as in the 2s bands of N, O and F, is left out, so its count can be short.", "In our tests against measurement (in arXiv:1505.05245 and arXiv:2007.11150), r²SCAN put the d states of Zn and Cd 1.6 to 3.2 eV too high.", "Energies are from the valence-band top, and states are counted down to −12 eV, or −17 for Cs 5p, Hg 5d and Cd 4d. A shell may have gaps between its marks, so its centre is a mean and needn't be a level. Weight in a distant band can pull a mark far out, and the centre too.", "The shares of the highest filled and the lowest empty state are means over any states that are degenerate with them. Those within 0.3 eV can differ, since a flatter band nearby can outweigh that state.", "The rest of the states lies in shells that aren't named, such as most elements' outer s, or in no orbital, as between the atoms. Most metals' empty p shells aren't projected on, so their neighbours' counts and shares take in part of that weight.", "The empty d shell of Cs isn't projected on, so the other atoms' shares take in part of that weight.", "These states are calculated without spin–orbit coupling, which would split Cs 5p and Hg 5d.", "The remaining notes are on the crystal's structure and ground state.", "r²SCAN can choose the wrong magnetic order, or give one to a crystal that really has none."], "caution": "The crystal's structure or ground state is in some doubt; see the notes after the results.", "values": {"filled_shells": {"Cs 5p": {"electrons_per_atom": 6.0, "centre_eV": -5.22, "lower_mark_eV": -5.6, "upper_mark_eV": -4.6}, "Hg 5d": {"electrons_per_atom": 9.5, "centre_eV": -4.96, "lower_mark_eV": -6.3, "upper_mark_eV": -1.4}, "Cd 4d": {"electrons_per_atom": 9.9, "centre_eV": -5.31, "lower_mark_eV": -6.1, "upper_mark_eV": -3.1}, "F 2p": {"electrons_per_atom": 5.7, "centre_eV": -2.27, "lower_mark_eV": -5.0, "upper_mark_eV": -0.9}}, "shares_within_0.3_eV_of_the_valence_band_top_percent": {"F 2p": 71, "Hg 5d": 23, "Cd 4d": 4, "the rest": 2}, "shares_within_0.3_eV_of_the_conduction_band_bottom_percent": {"F 2p": 64, "Hg 5d": 32, "Cd 4d": 1, "the rest": 3}, "shares_of_the_highest_filled_state_percent": {"F 2p": 71, "Hg 5d": 25, "Cd 4d": 2, "the rest": 1}, "shares_of_the_lowest_empty_state_percent": {"F 2p": 63, "Hg 5d": 33, "the rest": 3}}, "structure": {"cell": {"a": 12.897, "b": 8.027, "c": 7.875, "beta": 124.8}, "sites": [["Cs", "4i", 0.3586, 0, 0.6245], ["Hg", "4e", 0.25, 0.25, 0], ["Cd", "2a", 0, 0, 0], ["Cd", "2c", 0, 0, 0.5], ["F", "4i", 0.0781, 0, 0.3218], ["F", "4i", 0.2037, 0, 0.1074], ["F", "8j", 0.0823, 0.2972, 0.9627], ["F", "8j", 0.1514, 0.1937, 0.6788]], "relaxed_in": "r²SCAN", "starting_structure": "a calculated one from the Alexandria database"}, "ground_state": {"method": "r²SCAN", "program": "our DFT code", "energy_above_hull_meV_per_atom": 42, "magnetic_order": "antiferromagnetic"}, "notes_on_the_results": {"notes": ["Cs 5p nowhere holds most of the states, so it has no band of its own.", "The remaining notes are on the crystal's structure and ground state.", "The crystal's relaxation began in space group Imma with 18 atoms in the primitive cell, and didn't keep that symmetry.", "Against the structure on which the magnetic orders were first compared, the lowest one's relaxation strains the crystal by up to 2.5% and shifts atoms by up to 1.21 Å.", "At its size, the gap in r²SCAN is typically 20 to 40% too narrow, by our tests, and can be under half the real one."]}, "run_times": {"this_property": ["Our DFT code, r²SCAN single point with density of states (36 atoms, 75 k-points, 320-point k-mesh for the density of states, spin-polarised): 4.1 min on 16 vCPUs (Intel Xeon)."]}}